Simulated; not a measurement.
{"material": "amorphous GeO₂ on GaN", "family": "amorphous insulators on GaN and silicon carbide", "design": {"channel": "GaN", "host": "Ge", "guest": null, "share": 0.3, "nitrogen": 0}, "what": "one periodic stack of amorphous GeO₂ and GaN(0001), with two interfaces", "formula": "Ga120Ge40H18N120O89", "method": "Quenched from the melt with the learned potential PET-MAD, and partly relaxed in r²SCAN with the channel's inner planes held. The barriers use this stack's line-up, HSE06 edges for the channel, and dielectric-dependent PBE0 edges for the vibrating glass. The channel is two mirrored halves, whose backs are capped with hydrogen and face each other across a gap.", "check_against_measurements": {"summary": "Barriers for holes were compared with 18 photoemission values from three groups, mostly of simple oxides on GaN. A change of insulator within one group's values was 0.63 eV off, against 1.03 eV for predicting no change, but among the metal oxides alone it was hardly better than predicting no change. Barriers for electrons failed the same check (1.6 eV off, no better than no change), and oxynitrides, the interface's own dipole and the other properties are unchecked.", "properties": {"barrier for holes": {"bar": "missed, with an error in a change of 0.63 eV, where 0.5 was allowed and predicting no change gives 1.03", "least_change_taken_as_resolved": "0.65 eV"}}, "failed": {"barrier for electrons": "an error in a change of 1.63 eV, against a bar of 0.50 and 1.60 for predicting no change"}}, "known_limit": "Against 12 measured cases on GaN and SiC, ten of this method's conduction edges were within about 0.8 eV, as often high as low. MgO's was about 3 eV too low, and that of an oxide of Al and Ti 1.5 eV too high. So a change in the barrier for electrons between insulators was no better than predicting none.", "caveats": ["By our own rule, a cell is partly crystallised if its cations' strongest Bragg peak is over half a perfect crystal's. Glassy ones have 0.15 to 0.4 of it, and some lie between.", "The hybrid's gaps of these glasses can miss those of real films by about 2 eV either way. Silica's is 9.9 eV against a measured 8.9 (Afanas'ev and Stesmans, 2000), and MgO's barriers on GaN are 2.3 eV for holes and 0.1 for electrons, against a measured 1.2 and 2.8 (Supardan and colleagues, 2019)."], "quench_ps": 14.4, "partly_crystallised": false, "strongest_bragg_peak_of_the_cations": 0.302, "barriers_ev": {"electrons": 1.088, "holes": 2.403}, "r2scan_gap_at_one_k_point_ev": 1.933, "largest_force_left_ev_angstrom": 0.074, "structure_from_learned_potential": {"lattice_angstrom": [[9.567, 5.524, 0.0], [-9.567, 5.524, 0.0], [0.0, 0.0, 48.499]], "sites_fractional": [["Ga", 0.0053, 0.5017, 0.5755], ["Ga", 0.1758, 0.8358, 0.5778], ["Ga", 0.0107, 0.0078, 0.579], ["Ga", 0.1686, 0.3309, 0.5779], ["Ga", 0.3381, 0.6641, 0.5775], ["Ga", 0.3422, 0.1696, 0.5782], ["Ga", 0.5015, 0.4985, 0.5785], ["Ga", 0.6763, 0.8329, 0.5795], ["Ga", 0.5059, 0.0025, 0.5795], ["Ga", 0.6765, 0.3335, 0.5765], ["Ga", 0.8372, 0.6696, 0.5789], ["Ga", 0.8369, 0.1656, 0.5793], ["N", 0.1735, 0.6671, 0.5641], ["N", 0.3409, 0.0024, 0.565], ["N", 0.1782, 0.1722, 0.5641], ["N", 0.3356, 0.4981, 0.5649], ["N", 0.5062, 0.8324, 0.5669], ["N", 0.5103, 0.3378, 0.5651], ["N", 0.6681, 0.6635, 0.5653], ["N", 0.8399, 0.0016, 0.5655], ["N", 0.6723, 0.1644, 0.5646], ["N", 0.8408, 0.5057, 0.5638], ["N", 0.0065, 0.8372, 0.5666], ["N", 0.0012, 0.3315, 0.5655], ["Ga", 0.1678, 0.6671, 0.5243], ["Ga", 0.3348, 0.0007, 0.5251], ["Ga", 0.1684, 0.1673, 0.5246], ["Ga", 0.3336, 0.4995, 0.5248], ["Ga", 0.5013, 0.8336, 0.5257], ["Ga", 0.5011, 0.3341, 0.525], ["Ga", 0.6667, 0.666, 0.5252], ["Ga", 0.8342, 0.0002, 0.5254], ["Ga", 0.6674, 0.1659, 0.5248], ["Ga", 0.8339, 0.5012, 0.5244], ["Ga", 0.0007, 0.8339, 0.5257], ["Ga", 0.9996, 0.3322, 0.5249], ["N", 0.0, 0.5, 0.5118], ["N", 0.1667, 0.8333, 0.5118], ["N", 0.0, 0.0, 0.5118], ["N", 0.1667, 0.3333, 0.5118], ["N", 0.3333, 0.6667, 0.5118], ["N", 0.3333, 0.1667, 0.5118], ["N", 0.5, 0.5, 0.5118], ["N", 0.6667, 0.8333, 0.5118], ["N", 0.5, 0.0, 0.5118], ["N", 0.6667, 0.3333, 0.5118], ["N", 0.8333, 0.6667, 0.5118], ["N", 0.8333, 0.1667, 0.5118], ["Ga", 0.0, 0.5, 0.4714], ["Ga", 0.1667, 0.8333, 0.4714], ["Ga", 0.0, 0.0, 0.4714], ["Ga", 0.1667, 0.3333, 0.4714], ["Ga", 0.3333, 0.6667, 0.4714], ["Ga", 0.3333, 0.1667, 0.4714], ["Ga", 0.5, 0.5, 0.4714], ["Ga", 0.6667, 0.8333, 0.4714], ["Ga", 0.5, 0.0, 0.4714], ["Ga", 0.6667, 0.3333, 0.4714], ["Ga", 0.8333, 0.6667, 0.4714], ["Ga", 0.8333, 0.1667, 0.4714], ["N", 0.1667, 0.6667, 0.4582], ["N", 0.3333, 1.0, 0.4582], ["N", 0.1667, 0.1667, 0.4582], ["N", 0.3333, 0.5, 0.4582], ["N", 0.5, 0.8333, 0.4582], ["N", 0.5, 0.3333, 0.4582], ["N", 0.6667, 0.6667, 0.4582], ["N", 0.8333, 1.0, 0.4582], ["N", 0.6667, 0.1667, 0.4582], ["N", 0.8333, 0.5, 0.4582], ["N", 0.0, 0.8333, 0.4582], ["N", 1.0, 0.3333, 0.4582], ["Ga", 0.1667, 0.6667, 0.4179], ["Ga", 0.3333, 1.0, 0.4179], ["Ga", 0.1667, 0.1667, 0.4179], ["Ga", 0.3333, 0.5, 0.4179], ["Ga", 0.5, 0.8333, 0.4179], ["Ga", 0.5, 0.3333, 0.4179], ["Ga", 0.6667, 0.6667, 0.4179], ["Ga", 0.8333, 1.0, 0.4179], ["Ga", 0.6667, 0.1667, 0.4179], ["Ga", 0.8333, 0.5, 0.4179], ["Ga", 0.0, 0.8333, 0.4179], ["Ga", 1.0, 0.3333, 0.4179], ["N", 0.0, 0.5, 0.4047], ["N", 0.1667, 0.8333, 0.4047], ["N", 0.0, 0.0, 0.4047], ["N", 0.1667, 0.3333, 0.4047], ["N", 0.3333, 0.6667, 0.4047], ["N", 0.3333, 0.1667, 0.4047], ["N", 0.5, 0.5, 0.4047], ["N", 0.6667, 0.8333, 0.4047], ["N", 0.5, 0.0, 0.4047], ["N", 0.6667, 0.3333, 0.4047], ["N", 0.8333, 0.6667, 0.4047], ["N", 0.8333, 0.1667, 0.4047], ["Ga", 0.0, 0.5, 0.3643], ["Ga", 0.1667, 0.8333, 0.3643], ["Ga", 0.0, 0.0, 0.3643], ["Ga", 0.1667, 0.3333, 0.3643], ["Ga", 0.3333, 0.6667, 0.3643], ["Ga", 0.3333, 0.1667, 0.3643], ["Ga", 0.5, 0.5, 0.3643], ["Ga", 0.6667, 0.8333, 0.3643], ["Ga", 0.5, 0.0, 0.3643], ["Ga", 0.6667, 0.3333, 0.3643], ["Ga", 0.8333, 0.6667, 0.3643], ["Ga", 0.8333, 0.1667, 0.3643], ["N", 0.1667, 0.6667, 0.3511], ["N", 0.3333, 1.0, 0.3511], ["N", 0.1667, 0.1667, 0.3511], ["N", 0.3333, 0.5, 0.3511], ["N", 0.5, 0.8333, 0.3511], ["N", 0.5, 0.3333, 0.3511], ["N", 0.6667, 0.6667, 0.3511], ["N", 0.8333, 1.0, 0.3511], ["N", 0.6667, 0.1667, 0.3511], ["N", 0.8333, 0.5, 0.3511], ["N", 0.0, 0.8333, 0.3511], ["N", 1.0, 0.3333, 0.3511], ["H", 0.3333, 1.0, 0.3301], ["H", 0.1667, 0.1667, 0.3301], ["H", 0.3333, 0.5, 0.3301], ["H", 0.5, 0.8333, 0.3301], ["H", 0.6667, 0.6667, 0.3301], ["H", 0.6667, 0.1667, 0.3301], ["H", 0.8333, 0.5, 0.3301], ["H", 0.0, 0.8333, 0.3301], ["H", 1.0, 0.3333, 0.3301], ["Ga", 0.993, 0.5007, 0.0018], ["Ga", 0.1664, 0.8353, 0.9987], ["Ga", 0.9949, 0.996, 0.0011], ["Ga", 0.161, 0.3336, 0.0025], ["Ga", 0.3332, 0.6697, 0.9986], ["Ga", 0.3257, 0.166, 0.0007], ["Ga", 0.4957, 0.5012, 0.0009], ["Ga", 0.662, 0.8331, 0.9995], ["Ga", 0.4974, 0.999, 0.9986], ["Ga", 0.6615, 0.336, 0.0003], ["Ga", 0.8325, 0.6694, 0.0003], ["Ga", 0.8287, 0.1653, 0.998], ["N", 0.1633, 0.6668, 0.0123], ["N", 0.3315, 0.0014, 0.0126], ["N", 0.1591, 0.1652, 0.0143], ["N", 0.3281, 0.5007, 0.0133], ["N", 0.4972, 0.8341, 0.0141], ["N", 0.4941, 0.3322, 0.0135], ["N", 0.6662, 0.6679, 0.0131], ["N", 0.8307, 0.0011, 0.0126], ["N", 0.6645, 0.1695, 0.0119], ["N", 0.8277, 0.5019, 0.0139], ["N", 0.9987, 0.8327, 0.0136], ["N", 0.9935, 0.3335, 0.0136], ["Ga", 0.1673, 0.6673, 0.0529], ["Ga", 0.3336, 0.9999, 0.0529], ["Ga", 0.1658, 0.1662, 0.054], ["Ga", 0.333, 0.501, 0.0535], ["Ga", 0.4997, 0.8335, 0.0533], ["Ga", 0.4993, 0.3331, 0.0535], ["Ga", 0.6671, 0.6675, 0.0533], ["Ga", 0.8327, 0.0003, 0.053], ["Ga", 0.6663, 0.1666, 0.0526], ["Ga", 0.8324, 0.5003, 0.0538], ["Ga", 0.0003, 0.8331, 0.0536], ["Ga", 0.9984, 0.3327, 0.0537], ["N", 0.0, 0.5, 0.0667], ["N", 0.1667, 0.8333, 0.0667], ["N", 0.0, 0.0, 0.0667], ["N", 0.1667, 0.3333, 0.0667], ["N", 0.3333, 0.6667, 0.0667], ["N", 0.3333, 0.1667, 0.0667], ["N", 0.5, 0.5, 0.0667], ["N", 0.6667, 0.8333, 0.0667], ["N", 0.5, 0.0, 0.0667], ["N", 0.6667, 0.3333, 0.0667], ["N", 0.8333, 0.6667, 0.0667], ["N", 0.8333, 0.1667, 0.0667], ["Ga", 0.0, 0.5, 0.1071], ["Ga", 0.1667, 0.8333, 0.1071], ["Ga", 0.0, 0.0, 0.1071], ["Ga", 0.1667, 0.3333, 0.1071], ["Ga", 0.3333, 0.6667, 0.1071], ["Ga", 0.3333, 0.1667, 0.1071], ["Ga", 0.5, 0.5, 0.1071], ["Ga", 0.6667, 0.8333, 0.1071], ["Ga", 0.5, 0.0, 0.1071], ["Ga", 0.6667, 0.3333, 0.1071], ["Ga", 0.8333, 0.6667, 0.1071], ["Ga", 0.8333, 0.1667, 0.1071], ["N", 0.1667, 0.6667, 0.1203], ["N", 0.3333, 1.0, 0.1203], ["N", 0.1667, 0.1667, 0.1203], ["N", 0.3333, 0.5, 0.1203], ["N", 0.5, 0.8333, 0.1203], ["N", 0.5, 0.3333, 0.1203], ["N", 0.6667, 0.6667, 0.1203], ["N", 0.8333, 1.0, 0.1203], ["N", 0.6667, 0.1667, 0.1203], ["N", 0.8333, 0.5, 0.1203], ["N", 0.0, 0.8333, 0.1203], ["N", 1.0, 0.3333, 0.1203], ["Ga", 0.1667, 0.6667, 0.1607], ["Ga", 0.3333, 1.0, 0.1607], ["Ga", 0.1667, 0.1667, 0.1607], ["Ga", 0.3333, 0.5, 0.1607], ["Ga", 0.5, 0.8333, 0.1607], ["Ga", 0.5, 0.3333, 0.1607], ["Ga", 0.6667, 0.6667, 0.1607], ["Ga", 0.8333, 1.0, 0.1607], ["Ga", 0.6667, 0.1667, 0.1607], ["Ga", 0.8333, 0.5, 0.1607], ["Ga", 0.0, 0.8333, 0.1607], ["Ga", 1.0, 0.3333, 0.1607], ["N", 0.0, 0.5, 0.1739], ["N", 0.1667, 0.8333, 0.1739], ["N", 0.0, 0.0, 0.1739], ["N", 0.1667, 0.3333, 0.1739], ["N", 0.3333, 0.6667, 0.1739], ["N", 0.3333, 0.1667, 0.1739], ["N", 0.5, 0.5, 0.1739], ["N", 0.6667, 0.8333, 0.1739], ["N", 0.5, 0.0, 0.1739], ["N", 0.6667, 0.3333, 0.1739], ["N", 0.8333, 0.6667, 0.1739], ["N", 0.8333, 0.1667, 0.1739], ["Ga", 0.0, 0.5, 0.2142], ["Ga", 0.1667, 0.8333, 0.2142], ["Ga", 0.0, 0.0, 0.2142], ["Ga", 0.1667, 0.3333, 0.2142], ["Ga", 0.3333, 0.6667, 0.2142], ["Ga", 0.3333, 0.1667, 0.2142], ["Ga", 0.5, 0.5, 0.2142], ["Ga", 0.6667, 0.8333, 0.2142], ["Ga", 0.5, 0.0, 0.2142], ["Ga", 0.6667, 0.3333, 0.2142], ["Ga", 0.8333, 0.6667, 0.2142], ["Ga", 0.8333, 0.1667, 0.2142], ["N", 0.1667, 0.6667, 0.2274], ["N", 0.3333, 1.0, 0.2274], ["N", 0.1667, 0.1667, 0.2274], ["N", 0.3333, 0.5, 0.2274], ["N", 0.5, 0.8333, 0.2274], ["N", 0.5, 0.3333, 0.2274], ["N", 0.6667, 0.6667, 0.2274], ["N", 0.8333, 1.0, 0.2274], ["N", 0.6667, 0.1667, 0.2274], ["N", 0.8333, 0.5, 0.2274], ["N", 0.0, 0.8333, 0.2274], ["N", 1.0, 0.3333, 0.2274], ["H", 0.3333, 1.0, 0.2484], ["H", 0.1667, 0.1667, 0.2484], ["H", 0.3333, 0.5, 0.2484], ["H", 0.5, 0.8333, 0.2484], ["H", 0.6667, 0.6667, 0.2484], ["H", 0.6667, 0.1667, 0.2484], ["H", 0.8333, 0.5, 0.2484], ["H", 0.0, 0.8333, 0.2484], ["H", 1.0, 0.3333, 0.2484], ["Ge", 0.082, 0.8537, 0.7107], ["O", 0.4138, 0.8153, 0.8583], ["O", 0.3081, 0.6224, 0.6168], ["Ge", 0.0663, 0.8406, 0.8218], ["O", 0.6783, 0.3012, 0.7641], ["O", 0.5474, 0.0181, 0.616], ["O", 0.2235, 0.1425, 0.7505], ["O", 0.0703, 0.068, 0.6138], ["O", 0.623, 0.4075, 0.6486], ["Ge", 0.443, 0.2972, 0.6393], ["O", 0.8674, 0.6778, 0.9613], ["O", 0.0255, 0.7521, 0.8538], ["Ge", 0.2317, 0.2802, 0.8104], ["Ge", 0.3894, 0.0978, 0.8146], ["Ge", 0.2963, 0.326, 0.7483], ["Ge", 0.3073, 0.0459, 0.7525], ["O", 0.9791, 0.0395, 0.866], ["O", 0.8433, 0.6436, 0.6165], ["O", 0.7974, 0.2952, 0.8089], ["Ge", 0.0824, 0.5721, 0.9051], ["Ge", 0.3823, 0.4855, 0.8574], ["O", 0.6617, 0.3851, 0.9626], ["Ge", 0.6831, 0.0667, 0.6383], ["O", 0.2277, 0.3587, 0.8414], ["O", 0.7138, 0.5354, 0.7838], ["O", 0.2633, 0.1163, 0.8802], ["O", 0.3753, 0.2496, 0.8096], ["O", 0.947, 0.4646, 0.9639], ["O", 0.699, 0.1181, 0.7226], ["O", 0.5247, 0.838, 0.9133], ["O", 0.7208, 0.1919, 0.6636], ["O", 0.0881, 0.4306, 0.9207], ["O", 0.1519, 0.6824, 0.663], ["Ge", 0.5458, 0.4329, 0.9416], ["O", 0.5335, 0.1058, 0.8311], ["O", 0.2251, 0.829, 0.6137], ["O", 0.9503, 0.8942, 0.7137], ["O", 0.0277, 0.8889, 0.9102], ["O", 0.7289, 0.8088, 0.6139], ["Ge", 0.3006, 0.4474, 0.6357], ["O", 0.9152, 0.5594, 0.8163], ["O", 0.6921, 0.5212, 0.9202], ["O", 0.7652, 0.4685, 0.8666], ["O", 0.5048, 0.988, 0.9615], ["O", 0.4006, 0.1768, 0.6137], ["O", 0.3123, 0.311, 0.656], ["O", 0.0498, 0.4489, 0.7023], ["Ge", 0.931, 0.5687, 0.8519], ["O", 0.9303, 0.8797, 0.8173], ["Ge", 0.6137, 0.5556, 0.7582], ["Ge", 0.8215, 0.5029, 0.94], ["O", 0.1936, 0.8827, 0.7386], ["Ge", 0.0075, 0.1401, 0.6379], ["O", 0.865, 0.4727, 0.663], ["O", 0.6543, 0.839, 0.9625], ["O", 0.4041, 0.3293, 0.9203], ["O", 0.9216, 0.9848, 0.6581], ["O", 0.692, 0.3588, 0.7061], ["Ge", 0.154, 0.3816, 0.6891], ["O", 0.2294, 0.9878, 0.8301], ["O", 0.8409, 0.1774, 0.9596], ["O", 0.0389, 0.2476, 0.6672], ["Ge", 0.1473, 0.1628, 0.9503], ["Ge", 0.1866, 0.6736, 0.6287], ["O", 0.3572, 0.5635, 0.8865], ["O", 0.2567, 0.3776, 0.7796], ["Ge", 0.6672, 0.3106, 0.6716], ["O", 0.6796, 0.8591, 0.7129], ["O", 0.9888, 0.6731, 0.7057], ["O", 0.3028, 0.187, 0.9638], ["Ge", 0.7166, 0.1592, 0.832], ["Ge", 0.3908, 0.7372, 0.8909], ["Ge", 0.0203, 0.8171, 0.9428], ["Ge", 0.018, 0.5651, 0.6847], ["O", 0.2726, 0.5162, 0.6664], ["O", 0.4766, 0.396, 0.7448], ["O", 0.1015, 0.1699, 0.9164], ["O", 0.0214, 0.5332, 0.615], ["O", 0.0176, 0.9893, 0.9623], ["O", 0.1177, 0.2991, 0.964], ["O", 0.4696, 0.8256, 0.8002], ["Ge", 0.7281, 0.3186, 0.8858], ["O", 0.4703, 0.1809, 0.6695], ["O", 0.3503, 0.6911, 0.9616], ["O", 0.2507, 0.6406, 0.7645], ["O", 0.2412, 0.725, 0.9055], ["O", 0.4457, 0.1205, 0.7255], ["O", 0.9702, 0.5026, 0.7699], ["Ge", 0.9744, 0.3319, 0.9468], ["O", 0.8502, 0.1366, 0.6193], ["O", 0.4508, 0.4632, 0.6167], ["O", 0.7777, 0.0374, 0.8271], ["O", 0.98, 0.6358, 0.9219], ["Ge", 0.379, 0.7186, 0.828], ["O", 0.5326, 0.6559, 0.7648], ["Ge", 0.4329, 0.7383, 0.7684], ["O", 0.4754, 0.4011, 0.8648], ["Ge", 0.584, 0.9403, 0.716], ["O", 0.7501, 0.3371, 0.6111], ["O", 0.198, 0.6234, 0.82], ["O", 0.816, 0.3599, 0.9183], ["Ge", 0.3867, 0.0343, 0.691], ["O", 0.209, 0.9619, 0.6857], ["O", 0.649, 0.917, 0.6565], ["Ge", 0.7588, 0.8476, 0.6487], ["Ge", 0.7718, 0.7725, 0.7072], ["O", 0.463, 0.9301, 0.69], ["O", 0.4888, 0.5126, 0.9637], ["O", 0.7698, 0.2113, 0.8664], ["Ge", 0.8075, 0.4362, 0.7883], ["O", 0.7341, 0.7164, 0.6725], ["O", 0.1471, 0.3359, 0.6163], ["O", 0.3993, 0.0445, 0.7805], ["O", 0.4574, 0.6138, 0.8319], ["Ge", 0.6441, 0.2346, 0.7324], ["Ge", 0.091, 0.0474, 0.8919], ["Ge", 0.9335, 0.03, 0.8308], ["O", 0.1112, 0.7868, 0.7911], ["Ge", 0.5055, 0.8378, 0.9496], ["O", 0.226, 0.3515, 0.7181], ["Ge", 0.4215, 0.2651, 0.8886], ["Ge", 0.1196, 0.6299, 0.7879], ["O", 0.0289, 0.5134, 0.8715], ["Ge", 0.8458, 0.4978, 0.6271], ["O", 0.548, 0.2171, 0.8911], ["O", 0.0574, 0.1522, 0.808], ["O", 0.1649, 0.844, 0.961], ["O", 0.7221, 0.6332, 0.7294], ["O", 0.477, 0.8708, 0.7444]]}, "structure_after_r2scan": {"lattice_angstrom": [[9.567, 5.524, 0.0], [-9.567, 5.524, 0.0], [0.0, 0.0, 48.499]], "sites_fractional": [["Ga", 0.0028, 0.4997, 0.5762], ["Ga", 0.174, 0.8351, 0.5781], ["Ga", 0.0098, 0.0067, 0.5787], ["Ga", 0.167, 0.3301, 0.5781], ["Ga", 0.3359, 0.6638, 0.5779], ["Ga", 0.341, 0.1692, 0.5785], ["Ga", 0.4999, 0.4987, 0.5786], ["Ga", 0.6714, 0.8297, 0.5797], ["Ga", 0.5042, 0.0017, 0.5795], ["Ga", 0.6745, 0.3322, 0.5766], ["Ga", 0.8355, 0.6669, 0.5786], ["Ga", 0.8346, 0.1634, 0.5795], ["N", 0.171, 0.6655, 0.5645], ["N", 0.3393, 0.0019, 0.5653], ["N", 0.1768, 0.1714, 0.5642], ["N", 0.334, 0.4982, 0.565], ["N", 0.5033, 0.8318, 0.5668], ["N", 0.5086, 0.3374, 0.5653], ["N", 0.6673, 0.6628, 0.5653], ["N", 0.8369, 0.9985, 0.5661], ["N", 0.6712, 0.1637, 0.5647], ["N", 0.8393, 0.5036, 0.5639], ["N", 0.0048, 0.8356, 0.5665], ["N", 0.9989, 0.3298, 0.5657], ["Ga", 0.1675, 0.6668, 0.5246], ["Ga", 0.3346, 0.0007, 0.5252], ["Ga", 0.1684, 0.1675, 0.5247], ["Ga", 0.3334, 0.4997, 0.5249], ["Ga", 0.5008, 0.8335, 0.5257], ["Ga", 0.501, 0.3342, 0.5251], ["Ga", 0.6665, 0.6659, 0.5252], ["Ga", 0.8336, 0.9997, 0.5255], ["Ga", 0.6673, 0.1658, 0.5249], ["Ga", 0.8339, 0.5009, 0.5243], ["Ga", 0.0006, 0.8337, 0.5256], ["Ga", 0.9993, 0.3321, 0.525], ["N", 0.0, 0.5, 0.5118], ["N", 0.1667, 0.8333, 0.5118], ["N", 0.0, 0.0, 0.5118], ["N", 0.1667, 0.3333, 0.5118], ["N", 0.3333, 0.6667, 0.5118], ["N", 0.3333, 0.1667, 0.5118], ["N", 0.5, 0.5, 0.5118], ["N", 0.6667, 0.8333, 0.5118], ["N", 0.5, 0.0, 0.5118], ["N", 0.6667, 0.3333, 0.5118], ["N", 0.8333, 0.6667, 0.5118], ["N", 0.8333, 0.1667, 0.5118], ["Ga", 0.0, 0.5, 0.4714], ["Ga", 0.1667, 0.8333, 0.4714], ["Ga", 0.0, 0.0, 0.4714], ["Ga", 0.1667, 0.3333, 0.4714], ["Ga", 0.3333, 0.6667, 0.4714], ["Ga", 0.3333, 0.1667, 0.4714], ["Ga", 0.5, 0.5, 0.4714], ["Ga", 0.6667, 0.8333, 0.4714], ["Ga", 0.5, 0.0, 0.4714], ["Ga", 0.6667, 0.3333, 0.4714], ["Ga", 0.8333, 0.6667, 0.4714], ["Ga", 0.8333, 0.1667, 0.4714], ["N", 0.1667, 0.6667, 0.4582], ["N", 0.3333, 1.0, 0.4582], ["N", 0.1667, 0.1667, 0.4582], ["N", 0.3333, 0.5, 0.4582], ["N", 0.5, 0.8333, 0.4582], ["N", 0.5, 0.3333, 0.4582], ["N", 0.6667, 0.6667, 0.4582], ["N", 0.8333, 1.0, 0.4582], ["N", 0.6667, 0.1667, 0.4582], ["N", 0.8333, 0.5, 0.4582], ["N", 0.0, 0.8333, 0.4582], ["N", 1.0, 0.3333, 0.4582], ["Ga", 0.1667, 0.6667, 0.4179], ["Ga", 0.3333, 1.0, 0.4179], ["Ga", 0.1667, 0.1667, 0.4179], ["Ga", 0.3333, 0.5, 0.4179], ["Ga", 0.5, 0.8333, 0.4179], ["Ga", 0.5, 0.3333, 0.4179], ["Ga", 0.6667, 0.6667, 0.4179], ["Ga", 0.8333, 1.0, 0.4179], ["Ga", 0.6667, 0.1667, 0.4179], ["Ga", 0.8333, 0.5, 0.4179], ["Ga", 0.0, 0.8333, 0.4179], ["Ga", 1.0, 0.3333, 0.4179], ["N", 0.0, 0.5, 0.4047], ["N", 0.1667, 0.8333, 0.4047], ["N", 0.0, 0.0, 0.4047], ["N", 0.1667, 0.3333, 0.4047], ["N", 0.3333, 0.6667, 0.4047], ["N", 0.3333, 0.1667, 0.4047], ["N", 0.5, 0.5, 0.4047], ["N", 0.6667, 0.8333, 0.4047], ["N", 0.5, 0.0, 0.4047], ["N", 0.6667, 0.3333, 0.4047], ["N", 0.8333, 0.6667, 0.4047], ["N", 0.8333, 0.1667, 0.4047], ["Ga", 0.0, 0.5, 0.3643], ["Ga", 0.1667, 0.8333, 0.3643], ["Ga", 0.0, 0.0, 0.3643], ["Ga", 0.1667, 0.3333, 0.3643], ["Ga", 0.3333, 0.6667, 0.3643], ["Ga", 0.3333, 0.1667, 0.3643], ["Ga", 0.5, 0.5, 0.3643], ["Ga", 0.6667, 0.8333, 0.3643], ["Ga", 0.5, 0.0, 0.3643], ["Ga", 0.6667, 0.3333, 0.3643], ["Ga", 0.8333, 0.6667, 0.3643], ["Ga", 0.8333, 0.1667, 0.3643], ["N", 0.1667, 0.6667, 0.3511], ["N", 0.3333, 1.0, 0.3511], ["N", 0.1667, 0.1667, 0.3511], ["N", 0.3333, 0.5, 0.3511], ["N", 0.5, 0.8333, 0.3511], ["N", 0.5, 0.3333, 0.3511], ["N", 0.6667, 0.6667, 0.3511], ["N", 0.8333, 1.0, 0.3511], ["N", 0.6667, 0.1667, 0.3511], ["N", 0.8333, 0.5, 0.3511], ["N", 0.0, 0.8333, 0.3511], ["N", 1.0, 0.3333, 0.3511], ["H", 0.3333, 1.0, 0.3301], ["H", 0.1667, 0.1667, 0.3301], ["H", 0.3333, 0.5, 0.3301], ["H", 0.5, 0.8333, 0.3301], ["H", 0.6667, 0.6667, 0.3301], ["H", 0.6667, 0.1667, 0.3301], ["H", 0.8333, 0.5, 0.3301], ["H", 0.0, 0.8333, 0.3301], ["H", 1.0, 0.3333, 0.3301], ["Ga", 0.9923, 0.4993, 0.0018], ["Ga", 0.1646, 0.8346, 0.9983], ["Ga", 0.9955, 0.9977, 0.0014], ["Ga", 0.1622, 0.3343, 0.0028], ["Ga", 0.3324, 0.6689, 0.9989], ["Ga", 0.3263, 0.1665, 0.0007], ["Ga", 0.4963, 0.5014, 0.0011], ["Ga", 0.6618, 0.8327, 0.9993], ["Ga", 0.4969, 0.9976, 0.9983], ["Ga", 0.6601, 0.3342, 0.0008], ["Ga", 0.8327, 0.6686, 0.0004], ["Ga", 0.8288, 0.1641, 0.9986], ["N", 0.1623, 0.6664, 0.0121], ["N", 0.3307, 0.0004, 0.0121], ["N", 0.1608, 0.1667, 0.0146], ["N", 0.3289, 0.5012, 0.0135], ["N", 0.4969, 0.8335, 0.0141], ["N", 0.4941, 0.3322, 0.0138], ["N", 0.6668, 0.668, 0.013], ["N", 0.8295, 0.9999, 0.0129], ["N", 0.6638, 0.1678, 0.0119], ["N", 0.8273, 0.5005, 0.0138], ["N", 0.9986, 0.8325, 0.0135], ["N", 0.9939, 0.333, 0.0137], ["Ga", 0.167, 0.6673, 0.0528], ["Ga", 0.3334, 0.9997, 0.0527], ["Ga", 0.1661, 0.1664, 0.0542], ["Ga", 0.333, 0.501, 0.0536], ["Ga", 0.4997, 0.8335, 0.0533], ["Ga", 0.4991, 0.3331, 0.0537], ["Ga", 0.6672, 0.6676, 0.0533], ["Ga", 0.8324, 0.9999, 0.0531], ["Ga", 0.6661, 0.1662, 0.0527], ["Ga", 0.8323, 0.5003, 0.0539], ["Ga", 0.0003, 0.8331, 0.0535], ["Ga", 0.9985, 0.3328, 0.0538], ["N", 0.0, 0.5, 0.0667], ["N", 0.1667, 0.8333, 0.0667], ["N", 0.0, 0.0, 0.0667], ["N", 0.1667, 0.3333, 0.0667], ["N", 0.3333, 0.6667, 0.0667], ["N", 0.3333, 0.1667, 0.0667], ["N", 0.5, 0.5, 0.0667], ["N", 0.6667, 0.8333, 0.0667], ["N", 0.5, 0.0, 0.0667], ["N", 0.6667, 0.3333, 0.0667], ["N", 0.8333, 0.6667, 0.0667], ["N", 0.8333, 0.1667, 0.0667], ["Ga", 0.0, 0.5, 0.1071], ["Ga", 0.1667, 0.8333, 0.1071], ["Ga", 0.0, 0.0, 0.1071], ["Ga", 0.1667, 0.3333, 0.1071], ["Ga", 0.3333, 0.6667, 0.1071], ["Ga", 0.3333, 0.1667, 0.1071], ["Ga", 0.5, 0.5, 0.1071], ["Ga", 0.6667, 0.8333, 0.1071], ["Ga", 0.5, 0.0, 0.1071], ["Ga", 0.6667, 0.3333, 0.1071], ["Ga", 0.8333, 0.6667, 0.1071], ["Ga", 0.8333, 0.1667, 0.1071], ["N", 0.1667, 0.6667, 0.1203], ["N", 0.3333, 1.0, 0.1203], ["N", 0.1667, 0.1667, 0.1203], ["N", 0.3333, 0.5, 0.1203], ["N", 0.5, 0.8333, 0.1203], ["N", 0.5, 0.3333, 0.1203], ["N", 0.6667, 0.6667, 0.1203], ["N", 0.8333, 1.0, 0.1203], ["N", 0.6667, 0.1667, 0.1203], ["N", 0.8333, 0.5, 0.1203], ["N", 0.0, 0.8333, 0.1203], ["N", 1.0, 0.3333, 0.1203], ["Ga", 0.1667, 0.6667, 0.1607], ["Ga", 0.3333, 1.0, 0.1607], ["Ga", 0.1667, 0.1667, 0.1607], ["Ga", 0.3333, 0.5, 0.1607], ["Ga", 0.5, 0.8333, 0.1607], ["Ga", 0.5, 0.3333, 0.1607], ["Ga", 0.6667, 0.6667, 0.1607], ["Ga", 0.8333, 1.0, 0.1607], ["Ga", 0.6667, 0.1667, 0.1607], ["Ga", 0.8333, 0.5, 0.1607], ["Ga", 0.0, 0.8333, 0.1607], ["Ga", 1.0, 0.3333, 0.1607], ["N", 0.0, 0.5, 0.1739], ["N", 0.1667, 0.8333, 0.1739], ["N", 0.0, 0.0, 0.1739], ["N", 0.1667, 0.3333, 0.1739], ["N", 0.3333, 0.6667, 0.1739], ["N", 0.3333, 0.1667, 0.1739], ["N", 0.5, 0.5, 0.1739], ["N", 0.6667, 0.8333, 0.1739], ["N", 0.5, 0.0, 0.1739], ["N", 0.6667, 0.3333, 0.1739], ["N", 0.8333, 0.6667, 0.1739], ["N", 0.8333, 0.1667, 0.1739], ["Ga", 0.0, 0.5, 0.2142], ["Ga", 0.1667, 0.8333, 0.2142], ["Ga", 0.0, 0.0, 0.2142], ["Ga", 0.1667, 0.3333, 0.2142], ["Ga", 0.3333, 0.6667, 0.2142], ["Ga", 0.3333, 0.1667, 0.2142], ["Ga", 0.5, 0.5, 0.2142], ["Ga", 0.6667, 0.8333, 0.2142], ["Ga", 0.5, 0.0, 0.2142], ["Ga", 0.6667, 0.3333, 0.2142], ["Ga", 0.8333, 0.6667, 0.2142], ["Ga", 0.8333, 0.1667, 0.2142], ["N", 0.1667, 0.6667, 0.2274], ["N", 0.3333, 1.0, 0.2274], ["N", 0.1667, 0.1667, 0.2274], ["N", 0.3333, 0.5, 0.2274], ["N", 0.5, 0.8333, 0.2274], ["N", 0.5, 0.3333, 0.2274], ["N", 0.6667, 0.6667, 0.2274], ["N", 0.8333, 1.0, 0.2274], ["N", 0.6667, 0.1667, 0.2274], ["N", 0.8333, 0.5, 0.2274], ["N", 0.0, 0.8333, 0.2274], ["N", 1.0, 0.3333, 0.2274], ["H", 0.3333, 1.0, 0.2484], ["H", 0.1667, 0.1667, 0.2484], ["H", 0.3333, 0.5, 0.2484], ["H", 0.5, 0.8333, 0.2484], ["H", 0.6667, 0.6667, 0.2484], ["H", 0.6667, 0.1667, 0.2484], ["H", 0.8333, 0.5, 0.2484], ["H", 0.0, 0.8333, 0.2484], ["H", 1.0, 0.3333, 0.2484], ["Ge", 0.0667, 0.847, 0.7111], ["O", 0.4042, 0.7992, 0.8573], ["O", 0.3022, 0.6221, 0.6175], ["Ge", 0.0414, 0.824, 0.8234], ["O", 0.6577, 0.2873, 0.7663], ["O", 0.5398, 0.0191, 0.6164], ["O", 0.2033, 0.1317, 0.7506], ["O", 0.0651, 0.0669, 0.6137], ["O", 0.6168, 0.41, 0.6497], ["Ge", 0.439, 0.3055, 0.6389], ["O", 0.8652, 0.6649, 0.9613], ["O", 0.0064, 0.7377, 0.8556], ["Ge", 0.2077, 0.2636, 0.8104], ["Ge", 0.3646, 0.0823, 0.8154], ["Ge", 0.2756, 0.3151, 0.7487], ["Ge", 0.2889, 0.037, 0.7532], ["O", 0.9652, 0.0312, 0.8671], ["O", 0.8343, 0.6432, 0.6164], ["O", 0.7739, 0.2915, 0.8124], ["Ge", 0.0701, 0.5551, 0.9031], ["Ge", 0.3652, 0.4674, 0.8564], ["O", 0.6525, 0.3731, 0.9628], ["Ge", 0.6747, 0.0701, 0.639], ["O", 0.2059, 0.3413, 0.8417], ["O", 0.6881, 0.5245, 0.7837], ["O", 0.2495, 0.0978, 0.8824], ["O", 0.3515, 0.2337, 0.8091], ["O", 0.9437, 0.4576, 0.9637], ["O", 0.6815, 0.1131, 0.7239], ["O", 0.5134, 0.8244, 0.9128], ["O", 0.7161, 0.1982, 0.6638], ["O", 0.0781, 0.4173, 0.9192], ["O", 0.1455, 0.6827, 0.6638], ["Ge", 0.5361, 0.4239, 0.9418], ["O", 0.5089, 0.091, 0.8322], ["O", 0.2161, 0.827, 0.6144], ["O", 0.9318, 0.883, 0.713], ["O", 0.0087, 0.8754, 0.9107], ["O", 0.6777, 0.7854, 0.6156], ["Ge", 0.2925, 0.4482, 0.6356], ["O", 0.8802, 0.5553, 0.8177], ["O", 0.6843, 0.511, 0.9208], ["O", 0.7414, 0.4507, 0.8682], ["O", 0.5012, 0.9817, 0.961], ["O", 0.3926, 0.1785, 0.6145], ["O", 0.3113, 0.3191, 0.6568], ["O", 0.0309, 0.4346, 0.7011], ["Ge", 0.9042, 0.5546, 0.8528], ["O", 0.9032, 0.8609, 0.8197], ["Ge", 0.5902, 0.5449, 0.758], ["Ge", 0.8107, 0.488, 0.9405], ["O", 0.1737, 0.8741, 0.7397], ["Ge", 0.9916, 0.1235, 0.6383], ["O", 0.8557, 0.4768, 0.6638], ["O", 0.6499, 0.8332, 0.9622], ["O", 0.3935, 0.3327, 0.9197], ["O", 0.9037, 0.9613, 0.6557], ["O", 0.6801, 0.3556, 0.7077], ["Ge", 0.1387, 0.37, 0.6886], ["O", 0.2042, 0.9751, 0.8311], ["O", 0.843, 0.1721, 0.9602], ["O", 0.0293, 0.2256, 0.6683], ["Ge", 0.1473, 0.1626, 0.9508], ["Ge", 0.179, 0.6722, 0.6293], ["O", 0.3469, 0.5496, 0.8856], ["O", 0.2308, 0.3623, 0.7798], ["Ge", 0.6555, 0.3101, 0.673], ["O", 0.675, 0.8654, 0.7154], ["O", 0.9809, 0.666, 0.7068], ["O", 0.307, 0.1918, 0.9637], ["Ge", 0.6929, 0.1455, 0.8333], ["Ge", 0.3812, 0.7232, 0.8901], ["Ge", 0.0153, 0.79, 0.9404], ["Ge", 0.0108, 0.5618, 0.6849], ["O", 0.2515, 0.5083, 0.6662], ["O", 0.4556, 0.3824, 0.7453], ["O", 0.0955, 0.1638, 0.9169], ["O", 0.0131, 0.5323, 0.6158], ["O", 0.0191, 0.9978, 0.9636], ["O", 0.1234, 0.3056, 0.9639], ["O", 0.4497, 0.8109, 0.7996], ["Ge", 0.7091, 0.3024, 0.8875], ["O", 0.4615, 0.1817, 0.6707], ["O", 0.3467, 0.6847, 0.9616], ["O", 0.2271, 0.634, 0.7634], ["O", 0.2279, 0.7089, 0.9034], ["O", 0.4294, 0.1146, 0.7266], ["O", 0.946, 0.4887, 0.7722], ["Ge", 0.976, 0.3263, 0.9474], ["O", 0.8413, 0.1315, 0.6198], ["O", 0.4454, 0.4627, 0.6167], ["O", 0.7582, 0.027, 0.8279], ["O", 0.9715, 0.6222, 0.9211], ["Ge", 0.3605, 0.7003, 0.827], ["O", 0.4991, 0.6362, 0.7635], ["Ge", 0.4093, 0.7281, 0.7674], ["O", 0.4542, 0.3782, 0.8635], ["Ge", 0.5693, 0.9367, 0.7161], ["O", 0.7407, 0.3369, 0.6119], ["O", 0.1789, 0.6089, 0.8195], ["O", 0.8067, 0.3489, 0.9186], ["Ge", 0.3742, 0.0337, 0.6916], ["O", 0.1958, 0.9598, 0.6868], ["O", 0.6432, 0.926, 0.659], ["Ge", 0.7313, 0.8361, 0.6491], ["Ge", 0.7515, 0.7657, 0.7077], ["O", 0.4497, 0.9287, 0.6902], ["O", 0.4891, 0.5112, 0.964], ["O", 0.7434, 0.1903, 0.8678], ["Ge", 0.7831, 0.4278, 0.7901], ["O", 0.7011, 0.7064, 0.6736], ["O", 0.1427, 0.3351, 0.6161], ["O", 0.376, 0.0286, 0.7814], ["O", 0.4356, 0.592, 0.83], ["Ge", 0.627, 0.2294, 0.7338], ["Ge", 0.0763, 0.0359, 0.893], ["Ge", 0.9119, 0.0155, 0.8321], ["O", 0.0897, 0.7746, 0.7924], ["Ge", 0.5008, 0.8309, 0.9493], ["O", 0.2112, 0.3463, 0.7183], ["Ge", 0.4047, 0.2524, 0.8896], ["Ge", 0.1001, 0.6202, 0.7877], ["O", 0.005, 0.4942, 0.8703], ["Ge", 0.836, 0.4975, 0.6279], ["O", 0.5309, 0.2057, 0.8948], ["O", 0.0348, 0.1321, 0.8084], ["O", 0.1602, 0.8377, 0.9602], ["O", 0.7004, 0.6255, 0.7296], ["O", 0.4556, 0.8613, 0.7435]]}, "definitions": "The barrier for holes is the channel's valence edge less the insulator's, and that for electrons is the insulator's conduction edge less the channel's. By our own rule, the glass's valence edge passes over one filled level for every 20 anions, which in oxides usually puts it 0.2 to 0.7 eV under the highest, and with nitrogen can put it further. Its conduction edge passes over up to as many empty levels that are spread over fewer than ten atoms.", "run_times": ["r²SCAN and HSE06 on the channel's crystal (4 atoms): 11 s on 16 vCPUs (Intel Xeon).", "melt, quench and vibrations of the glass with PET-MAD, 6 runs (114 atoms): 2,234 to 2,953 s each on 4 vCPUs (AMD EPYC).", "r²SCAN relaxation of the glass in the DFT code, 6 runs (114 atoms): 148 to 634 s each on 16 vCPUs (AMD EPYC, Intel Xeon).", "levels of the glass in the DFT code, once with HSE06 and twice with dielectric-dependent PBE0, 6 runs (114 atoms): 408 to 4,064 s each on 16 vCPUs (AMD EPYC, Intel Xeon).", "melt and quench of the insulator on the channel with PET-MAD, 10 runs (297 atoms): 1,083 to 3,598 s each on 16 vCPUs (AMD EPYC).", "r²SCAN relaxation of the stack in the DFT code, 10 runs (387 atoms): 411 to 898 s each on 16 vCPUs (AMD EPYC, Intel Xeon)."]}